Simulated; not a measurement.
{"formula": "C32H28Cl2CuN4O2", "space_group": "P-1", "property": "magnetic ground state among collinear orders", "method": {"name": "r²SCAN+rVV10", "program": "dft", "known_error": "On insulators without a U in our tests, it told rightly whether a magnet has a net moment or is an antiferromagnet in 124 of 135, missed measured ordered moments by 0.4 μB on average, and gave an order to 9 of 22 that really have none. Its competing phases and elements may have used any of our builds. Put on one zero, their energies agreed within 0.13 meV per atom in nine of ten, but about one magnetic run in fifty ended in another state."}, "notes": ["The moments are spins alone, and a site's is that within a sphere whose radius is about 0.4 of its atom's shortest bond.", "A label such as N1 counts that element's sites, in the structure's order.", "r²SCAN binds monovalent Cu in halides too weakly against divalent Cu and the metal, by 0.3 to 0.5 eV for each Cu atom in our tests against measurement. So it makes the real CuCl, CuBr and CuI unstable, and halides with less Cu too stable.", "Without a U, the gap in r²SCAN+rVV10 of a compound with moments on an open d shell can be several times too narrow."], "caution": "Some of these results are doubtful; see the notes after them.", "structure": {"cell": {"a": 8.703, "b": 8.943, "c": 9.635, "alpha": 75.11, "beta": 67.39, "gamma": 79.73}, "sites": [["N", "2i", 0.0983, 0.8233, 0.1261], ["N", "2i", 0.2016, 0.5333, 0.9148], ["H", "2i", 0.0586, 0.2451, 0.3524], ["H", "2i", 0.1011, 0.2689, 0.5881], ["H", "2i", 0.1449, 0.5463, 0.7226], ["H", "2i", 0.1882, 0.3522, 0.8197], ["H", "2i", 0.1873, 0.8736, 0.6224], ["H", "2i", 0.2618, 0.5628, 0.3478], ["H", "2i", 0.3532, 0.4704, 0.7069], ["H", "2i", 0.3464, 0.9519, 0.1297], ["H", "2i", 0.393, 0.2492, 0.9485], ["H", "2i", 0.3777, 0.1857, 0.4803], ["H", "2i", 0.3964, 0.9646, 0.3642], ["H", "2i", 0.4232, 0.7554, 0.6369], ["H", "2i", 0.4261, 0.371, 0.4728], ["H", "2i", 0.5009, 0.1587, 0.1625], ["Cu", "1a", 0, 0, 0], ["C", "2i", 0.0062, 0.7829, 0.4041], ["C", "2i", 0.0315, 0.795, 0.5344], ["C", "2i", 0.1194, 0.6725, 0.9444], ["C", "2i", 0.1208, 0.8399, 0.2596], ["C", "2i", 0.1451, 0.692, 0.0856], ["C", "2i", 0.1712, 0.8612, 0.5201], ["C", "2i", 0.2223, 0.4716, 0.7835], ["C", "2i", 0.2334, 0.5492, 0.1385], ["C", "2i", 0.2599, 0.9082, 0.2439], ["C", "2i", 0.2702, 0.4588, 0.0277], ["C", "2i", 0.2858, 0.9159, 0.3754], ["C", "2i", 0.2904, 0.4949, 0.2612], ["C", "2i", 0.3651, 0.3181, 0.0342], ["C", "2i", 0.3848, 0.3518, 0.2714], ["C", "2i", 0.4224, 0.2674, 0.1565], ["C", "2i", 0.4445, 0.2856, 0.4035], ["O", "2i", 0.0381, 0.764, 0.8756], ["Cl", "2i", 0.261, 0.0541, 0.8275]], "relaxed_in": "r²SCAN+rVV10", "starting_structure": "a measured one from the Crystallography Open Database"}, "values": {"magnetic_order": "ferromagnetic", "kind_of_order_is_decided_in_this_method": false, "net_moment_μB_per_formula_unit": 1.0, "magnetisation_T": 0.017, "site_moments_μB": {"N1": 0.05, "Cu": 0.59, "Cl": 0.09}, "list_of_orders": [{"order": "spins opposed in all of the Cu–Cu pairs at 8.70 Å, all at 8.94 Å and all at 9.64 Å", "energy_meV_per_magnetic_atom": -0.3}, {"order": "spins opposed in all of the Cu–Cu pairs at 8.70 Å, none at 8.94 Å and all at 9.64 Å", "energy_meV_per_magnetic_atom": -0.2}, {"order": "spins opposed in none of the Cu–Cu pairs at 8.70 Å, all at 8.94 Å and all at 9.64 Å", "energy_meV_per_magnetic_atom": -0.2}, {"order": "spins opposed in none of the Cu–Cu pairs at 8.70 Å, none at 8.94 Å and all at 9.64 Å", "energy_meV_per_magnetic_atom": -0.1}, {"order": "parallel spins", "energy_meV_per_magnetic_atom": 0}]}, "ground_state": {"method": "r²SCAN+rVV10", "program": "dft", "energy_above_hull_meV_per_atom": 204}, "notes_on_the_results": {"notes": ["By their coarse meshes of k-points, the list's energies can be several meV off.", "The magnetic order is undecided, since the lowest states are too close to rank with confidence. One of them has opposed spins and no net moment, and the values are for another. The spins lie 8.7 Å or more apart and hardly couple, so they would be paramagnetic at all but the lowest temperatures.", "No state is clearly lower than this one, of those found from nine collinear starts. The list's distances and energies, per Cu, are from rougher runs with fewer k-points, on the structure relaxed from parallel spins. With the full k-points, and relaxed only where that promised a gain, the best other state lies 0.1 meV per Cu lower. That is so slight that parallel spins are shown by convention. The list leaves out further states, from −0.1 up."]}}